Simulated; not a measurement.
{"formula": "KNaGa2H8", "space_group": "R-3m", "property": "spin–orbit splittings at the band edges", "method": {"name": "r²SCAN with spin–orbit coupling", "program": "dft", "known_error": "In our tests on 11 semiconductors with no atom heavier than tellurium, r²SCAN's split-off energies were typically 5% under the measured ones (in Carrier and Wei, arXiv:cond-mat/0403409), while its gaps are usually too narrow, and its spin splittings have had only one test against measurement (Sakano et al., arXiv:1205.3005)."}, "notes": ["The bands, and so the gap, were made self-consistent with spin–orbit coupling, with no atom moved.", "The crystal has an inversion, which with time reversal keeps every level twofold, so no band's spins are split.", "Coordinates of k are in the reciprocal axes of the conventional cell.", "The remaining notes are on the crystal's structure and ground state.", "The gap in r²SCAN is typically 20 to 30% too narrow, by our tests."], "values": {"r²SCAN_gap_without_the_coupling_eV": 4.94, "r²SCAN_gap_with_the_coupling_eV": 4.94, "valence_top_at": "near k = (0.25, 0.36, 1.06)", "conduction_bottom_at": "zone-boundary point k = (0, 0, 1.5)", "valence_spin_splitting_meV": 0, "valence_spin_splitting_coefficient_α_eV_Å": 0, "conduction_spin_splitting_meV": 0, "conduction_spin_splitting_coefficient_α_eV_Å": 0}, "structure": {"cell": {"a": 5.363, "c": 19.164}, "sites": [["K", "3a", 0, 0, 0], ["Na", "3b", 0, 0, 0.5], ["Ga", "6c", 0, 0, 0.2298], ["H", "6c", 0, 0, 0.1476], ["H", "18h", 0.1603, 0.8397, 0.2584]], "relaxed_in": "r²SCAN", "starting_structure": "a calculated one, made by putting other elements into a structure from the Materials Project or the Crystallography Open Database and relaxing it with the learned potential PET-OMat"}, "ground_state": {"method": "r²SCAN", "program": "dft", "energy_above_hull_meV_per_atom": 0, "magnetic_order": "none"}, "notes_on_the_results": {"notes": ["Without the coupling, neither edge is a threefold level that lies clear of the other bands, so no split-off energy is given."]}, "run_times": {"this_property": ["r²SCAN+SOC single point with band energies (12 atoms, 108 k-points, with a search for the band edges over many further k-points): 6 s on 16 vCPUs (Intel Xeon)."]}}